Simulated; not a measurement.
{"formula": "C10H10BCl2F4Mo", "space_group": "Pmmn", "property": "band gap", "method": {"name": "HSE06, without phonons or spin–orbit coupling", "program": "dft", "known_error": "In our one test on a magnet of a 4d or 5d metal HSE06's gap was about 2 eV wider than the measured one, and in 44 magnetic insulators of 3d metals it missed by 0.7 eV on average."}, "notes": ["Excitations within a partly filled d shell can absorb light far below this gap.", "An atomic sphere holds only a third to three quarters of a 4d or 5d ion's spin.", "Coordinates of k are in the reciprocal axes of the conventional cell.", "The remaining notes are on the crystal's structure and ground state.", "r²SCAN+rVV10 can choose the wrong magnetic order, or give one to a crystal that really has none."], "caution": "The crystal's structure or ground state is in some doubt; see the notes after the results.", "structure": {"origin_choice": 2, "cell": {"a": 8.927, "b": 9.459, "c": 6.846}, "sites": [["Mo", "2a", 0.25, 0.25, 0.1931], ["B", "2b", 0.25, 0.75, 0.6132], ["C", "4e", 0.25, 0.0062, 0.1513], ["C", "8g", 0.1212, 0.04, 0.2644], ["C", "8g", 0.17, 0.0974, 0.4432], ["H", "4e", 0.25, 0.5374, 0.0054], ["H", "8g", 0.0061, 0.031, 0.2183], ["H", "8g", 0.099, 0.1346, 0.5596], ["Cl", "4f", 0.0647, 0.25, 0.9385], ["F", "4e", 0.25, 0.6283, 0.7311], ["F", "4f", 0.6218, 0.25, 0.5047]], "relaxed_in": "r²SCAN+rVV10", "starting_structure": "a measured one from the Crystallography Open Database"}, "values": {"band_gap_eV": 2.71, "gap_type": "indirect, but nearly direct", "valence_top_at": "zone-boundary point k = (0.5, 0.5, 0)", "conduction_bottom_at": "zone-boundary point k = (0, 0, 0.5)", "least_direct_gap_eV": 2.73, "least_direct_gap_at": "Γ", "sizes_of_the_largest_moments_within_atomic_spheres_μB": {"Mo": 0.68}}, "ground_state": {"method": "r²SCAN+rVV10", "program": "dft", "energy_above_hull_meV_per_atom": 113, "band_gap_eV": 1.61, "magnetic_order": "antiferromagnetic", "kind_of_order_is_decided_in_this_method": false}, "notes_on_the_results": {"notes": ["The remaining notes are on the crystal's structure and ground state.", "Its volume ends 5% smaller than in the measured structure from which it began. The calculation leaves out thermal and zero-point expansion.", "The magnetic order is undecided, since the lowest states are too close to rank with confidence.", "The gap depends on the order: in r²SCAN+rVV10 and on the same k-points, another state, with a net moment of 1.0 μB per formula unit, has a gap that is 0.13 eV narrower."]}, "run_times": {"this_property": ["HSE06 single point with band energies (56 atoms, 3×3×3 k-mesh, bands at 7 k-points, spin-polarised): 2.2 min on 32 vCPUs (Intel Xeon)."]}}